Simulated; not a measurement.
{"formula": "Co2PtSi4", "space_group": "R-3m", "property": "relaxed structure and formation energy", "method": {"name": "r²SCAN", "program": "dft", "known_error": "On alloys and other crystals with few anions or none in our tests, it missed measured formation enthalpies by 0.05 eV per atom and volumes by 1.5% on average. Its competing phases and elements may have used any of our builds. Put on one zero, their energies agreed within 0.13 meV per atom in nine of ten, but about one magnetic run in fifty ended in another state."}, "notes": ["A learned potential took the relaxation's first steps, and DFT finished it. No distortion of lower symmetry was looked for, except any that an order of spins or orbitals brings, so the crystal may be unstable against one.", "The values with spin–orbit coupling rest on a further run, with no atom moved. All the others leave it out.", "The hull is built from a list of measured and predicted phases of these elements, in the same method. Most of those were relaxed by a learned potential and then loosely by DFT, which in a few left the potential's cell as it was.", "In our tests the cohesive energies of 22 transition metals missed by 0.4 eV per atom on average, and a compound carries its elements' errors in proportion.", "The states at the Fermi level are averaged over about 0.1 eV.", "A label such as Si1 counts that element's sites, in the structure's order.", "The formation energy is relative to ferromagnetic fcc Co (lower in r²SCAN than its usual form), fcc Pt and diamond Si.", "Our list of phases has no other structure of this formula, so none was compared.", "r²SCAN puts the magnetic metals Cr, Fe and Co too low in energy beside many of their compounds, so one that has been made can seem unstable, most of all where that element is among its competing phases. In our tests, the formation energies of CoSb, Co₂P, Zr₂Co, HfCo₂, FeGe, FeSi and Cr₃Si lay about 0.1 to 0.2 eV per atom above measured ones, but those of Pt's alloys with Cr or Fe (CrPt₃, FePt, FePt₃ and Fe₃Pt) lay about as far below."], "values": {"formation_energy_eV_per_atom": -0.424, "energy_above_hull_meV_per_atom": 82, "cohesive_energy_eV_per_atom": 5.25, "band_gap_eV": 0.0, "states_at_fermi_level_per_eV_per_atom": 0.42, "unenhanced_sommerfeld_coefficient_mJ_per_K2_per_mol_of_atoms": 0.98, "density_g_per_cm3": 7.58, "volume_Å3_per_atom": 13.31, "magnetic_order": "none", "formation_energy_with_spin_orbit_eV_per_atom": -0.418, "band_gap_with_spin_orbit_eV": 0.0, "states_at_fermi_level_with_spin_orbit_per_eV_per_atom": 0.43, "dimensions_of_bonding": 3, "is_polar": false, "nearest_neighbours_Å": {"Co–Si": 2.27, "Pt–Si": 2.53}, "neighbours": {"Co": "7 Si (3 at 2.27, 1 at 2.30 and 3 at 2.35 Å) and 1 Pt at 2.54 Å", "Pt": "6 Si at 2.53 Å and 2 Co at 2.54 Å", "Si1": "4 Co (3 at 2.27 and 1 at 2.30 Å) and 3 Si at 2.50 Å", "Si2": "3 Co at 2.35 Å and 3 Pt at 2.53 Å"}, "shortest_distances_of_other_pairs_Å": {"Co–Co": 3.6, "Pt–Pt": 3.6}, "lowest_mixture_of_other_formulas": [{"formula": "CoSi2", "space_group": "Fm-3m", "share_of_atoms": 0.429, "formation_energy_eV_per_atom": -0.401, "structure_is_from": "the Materials Project"}, {"formula": "CoSi", "space_group": "P2_13", "share_of_atoms": 0.286, "formation_energy_eV_per_atom": -0.479, "structure_is_from": "the Materials Project"}, {"formula": "PtSi", "space_group": "Pnma", "share_of_atoms": 0.286, "formation_energy_eV_per_atom": -0.69, "structure_is_from": "the Materials Project"}], "energy_above_that_mixture_meV_per_atom": 82}, "structure": {"cell": {"a": 3.601, "c": 24.892}, "sites": [["Co", "6c", 0, 0, 0.1021], ["Pt", "3a", 0, 0, 0], ["Si", "6c", 0, 0, 0.1946], ["Si", "6c", 0, 0, 0.3916]], "relaxed_in": "r²SCAN", "before_relaxation": {"source": "a calculated one from the Alexandria database", "space_group": "R-3m", "cell": {"a": 3.628, "c": 25.088}, "sites": [["Co", "6c", 0, 0, 0.102], ["Pt", "3a", 0, 0, 0], ["Si", "6c", 0, 0, 0.1945], ["Si", "6c", 0, 0, 0.3917]]}}, "notes_on_the_results": {"notes": ["No lower state came from starting with parallel or opposed spins."]}, "run_times": {"relaxation_and_ground_state": ["The learned potential PET-OMat, first guess at the structure, which DFT may not use (7 atoms): 12 s on 4 vCPUs (AMD EPYC).", "r²SCAN single point, 10 runs: from 5 s (7 atoms, 432 k-points, light settings) to 22 s (14 atoms, 200 k-points, spin-polarised, light settings) on 4 vCPUs (Intel Xeon), summing to 2.0 min.", "r²SCAN single point, 2 runs (14 atoms, 200 k-points, spin-polarised, light settings): 12 to 16 s each on 16 vCPUs (Intel Xeon).", "r²SCAN relaxation (7 atoms, 400 k-points, 6 steps): 11 s on 4 vCPUs (Intel Xeon).", "r²SCAN single point with band energies (7 atoms, 578 k-points, bands at 267 k-points): 37 s on 4 vCPUs (Intel Xeon).", "r²SCAN single point with density of states (7 atoms, 256 k-points, 2,048-point k-mesh for the density of states): 14 s on 4 vCPUs (Intel Xeon).", "r²SCAN+SOC single point with density of states (7 atoms, 256 k-points, 2,048-point k-mesh for the density of states): 23 s on 16 vCPUs (Intel Xeon).", "Together these used 26 vCPU-minutes."]}}